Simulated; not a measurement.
{"formula": "Ba2IrO5", "space_group": "Pnma", "property": "vacancy", "of": {"defect": "Ir vacancy", "charge": 0}, "method": {"name": "r²SCAN supercell, relaxed in a fixed cell", "program": "dft", "known_error": "In 25 pure metals the vacancy's energy was 0.3 eV from the measured one on average and up to 1.1 eV off, and five vacancies other than O's in compounds with a gap were 0.2 to 1.1 eV too low; no alloy or metallic compound was checked, and of magnetic compounds only two oxides, whose O vacancies were 0.3 and 0.9 eV too high."}, "notes": ["It is in an antiferromagnetic supercell of 128 atoms that repeats every 13.5 Å.", "In the compound the chemical potential of Ir is at most its element's, and wherever it is lower, the vacancy costs less by as much.", "Only the neutral defect was calculated, though in a crystal with a gap a charged one may cost less.", "The values leave out spin–orbit coupling.", "The remaining notes are on the crystal's structure and ground state.", "With spin–orbit coupling a gap in r²SCAN is usually too narrow, so it needn't be nearer the real one than the gap without.", "The magnetic orders were compared without spin–orbit coupling, which is strong on Ir, and can change which is lowest.", "r²SCAN can choose the wrong magnetic order, or give one to a crystal that really has none."], "caution": "Some of these results are doubtful; see the notes after them.", "structure": {"cell": {"a": 7.348, "b": 5.684, "c": 11.553}, "sites": [["Ba", "4c", 0.0165, 0.25, 0.2128], ["Ba", "4c", 0.3358, 0.25, 0.9202], ["Ir", "4c", 0.3307, 0.25, 0.5637], ["O", "4a", 0, 0, 0], ["O", "4c", 0.2077, 0.25, 0.4127], ["O", "4c", 0.4752, 0.25, 0.6985], ["O", "8d", 0.1803, 0.0092, 0.6182]], "relaxed_in": "r²SCAN", "starting_structure": "a calculated one from the Alexandria database"}, "values": {"formation_energy_with_its_atom_put_in_its_element_eV": 5.94, "the_same_with_no_atom_moved_eV": 10.68, "element_as": "fcc Ir (space group Fm-3m)", "change_of_net_moment_muB": 1.0}, "ground_state": {"method": "r²SCAN", "program": "dft", "energy_above_hull_meV_per_atom": 0, "magnetic_order": "antiferromagnetic"}, "notes_on_the_results": {"notes": ["Relaxing moves the nearest atoms: 6 O by between 0.66 Å inwards and 0.36 Å outwards. That counts only the distance from the site, and the whole move is up to 1.46 Å. The distances that shorten by 0.4 Å or more, to under 3.6 Å, are 2 O–O from 2.73 to 1.35 Å, 1 Ba–O from 4.89 to 3.52 Å, 1 O–O from 2.74 to 2.27 Å, 1 O–O from 3.86 to 2.82 Å and 1 O–O from 3.84 to 3.33 Å.", "The crystal's gap in r²SCAN is 0.84 eV, and the vacancy leaves 1.0 empty states in it, about 0.6 eV above the valence band, and 1.0 empty states about 0.2 eV above the valence band. Its filled levels lie up to about 0.1 eV above the valence band.", "Many real oxides, nitrides and halides trap a hole on one or two anions beside a cation's vacancy, and a functional without exact exchange tends to spread it. So such a vacancy's empty levels may lie much deeper in the gap, and nothing here shows that it is a shallow acceptor.", "A learned potential (PET-OMat) gave DFT its first guess. It also pushed the atoms around this vacancy to look for other minima, and the lowest that it reached in that way led DFT to the form that counts. Such a search can miss a still lower one. Ten further starting structures for DFT had a new bond or two between the vacancy's anions, or one anion moved into the empty site. Those gave no clearly lower form. Also relaxed: the same site from a starting structure with an anion in the empty site, 0.06 eV higher (its largest move is O's 1.52 Å and its shortest new contact is O–O at 1.34 Å); the same site from a starting structure with an anion in the empty site, 0.91 eV higher (its largest move is O's 1.98 Å and its shortest new contact is O–O at 1.35 Å); the same site from a starting structure with bonded anions, 0.95 eV higher (its largest move is O's 1.36 Å and its shortest new contact is O–O at 1.30 Å); the same site from a starting structure with bonded anions, 1.30 eV higher; the same site from a starting structure with an anion in the empty site, 1.97 eV higher; the same site from a starting structure with bonded anions, 2.21 eV higher; the same site from a starting structure with bonded anions, 2.38 eV higher; the same site from a starting structure with bonded anions, 2.54 eV higher; the same site from a starting structure with bonded anions, 2.84 eV higher; the same site from the undistorted crystal, 3.15 eV higher.", "The remaining notes are on the crystal's structure and ground state.", "The ground state's band edges weren't searched for again with spin–orbit coupling, so its gap with that may be too wide.", "Without a U, the gap in r²SCAN of a compound with moments on an open d shell can be several times too narrow."]}, "run_times": {"this_property": ["The learned potential PET-OMat, relaxations of a supercell with a vacancy (127 atoms, 1 defect position): 4.1 min on 16 vCPUs (AMD EPYC).", "r²SCAN relaxation in a fixed cell, 13 runs (9 k-points, spin-polarised): from 4.9 min (128 atoms, 6 steps) to 14 min (127 atoms, 14 steps) on 16 vCPUs, summing to 2.0 h.", "r²SCAN single point, 10 runs (127 atoms, spin-polarised): from 2.9 min (9 k-points) to 10 min (3×3×3 k-mesh) on 16 vCPUs (AMD EPYC), summing to 51 min.", "r²SCAN single point (32 atoms, 108 k-points, spin-polarised): 4 s on one H100 GPU.", "r²SCAN single point (32 atoms, 36 k-points, spin-polarised): 56 s on 4 vCPUs (Intel Xeon 6975P-C).", "Together these used 46 vCPU-hours and 4 s of an H100.", "Its runs, timed or not, include those on the perfect crystal, but not any shared ones behind its element's energy."]}}